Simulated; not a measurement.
{"formula": "La8SnBi5", "space_group": "I-4", "property": "plasma frequency and Fermi velocity", "method": {"name": "r²SCAN+rVV10", "program": "The DFT code and BoltzTraP2 26.3.1", "known_error": "In our tests on 28 metals, its plasma frequencies missed the measured ones by 13% in the median and were mostly too high, most of all in the magnets Fe and FeSn, at 1.7 and 2.6 times the measured."}, "notes": ["BoltzTraP2 interpolated the bands from 186 irreducible k-points. The sums over the Fermi surface are at 300 K, without spin–orbit coupling. The plasma frequency is Drude's, unscreened. All electrons are taken to have one mean free path λ, which isn't calculated. Correlations that make electrons heavier are left out.", "These are the figures of the magnetic order that is given, and can change much with that order."], "caution": "The crystal's structure or ground state is in some doubt; see the notes after the results.", "structure": {"cell": {"a": 9.84, "c": 9.865}, "sites": [["La", "8g", 0.0693, 0.178, 0.3015], ["La", "8g", 0.0704, 0.3155, 0.9465], ["Sn", "2a", 0, 0, 0], ["Bi", "2c", 0, 0.5, 0.25], ["Bi", "8g", 0.1234, 0.2509, 0.6237]], "relaxed_in": "r²SCAN+rVV10", "starting_structure": "a calculated one from the Alexandria database"}, "values": {"plasma_frequency_eV": 1.31, "rms_fermi_velocity_1e5_m_per_s": 1.92, "resistivity_times_mean_free_path_1e-16_ohm_m2": 59.8, "lowest_plasma_frequency_eV": 1.28, "highest_plasma_frequency_eV": 1.33, "resistivity_times_mean_free_path_along_best_axis_1e-16_ohm_m2": 58.9, "resistivity_times_mean_free_path_along_worst_axis_1e-16_ohm_m2": 61.6, "spin_polarisation_of_current_percent": 54}, "ground_state": {"method": "r²SCAN+rVV10", "program": "dft", "energy_above_hull_meV_per_atom": 11, "magnetic_order": "ferromagnetic"}, "notes_on_the_results": {"notes": ["The plasma frequency is 1.33 eV in the ab plane and 1.28 along c, with a root mean square of 1.31.", "The resistivity times λ is 58.9 × 10⁻¹⁶ Ω m² in the ab plane and 61.6 along c, with a harmonic mean of 59.8.", "The mean plasma frequency is 1.15 eV for the majority spin and 0.63 eV for the minority spin, which add in squares. In these sums the two spins have 0.46 and 0.14 states per eV and atom, with root-mean-square velocities of 1.93 and 1.90 × 10⁵ m/s. With one relaxation time, the current's spin polarisation is 54%, in favour of the majority spin.", "The remaining notes are on the crystal's structure and ground state.", "DFT often gives a metal weak moments that the real one lacks, so this one's may not be real."]}, "run_times": {"this_property": ["r²SCAN+rVV10 single point with band energies, 5 runs (14 atoms, 192 k-points, spin-polarised): from 59 s (bands at 32 k-points) to 3.9 min (bands at 320 k-points) on 16 vCPUs (AMD EPYC), summing to 13 min.", "BoltzTraP2, band interpolation and Boltzmann transport, 3 runs (14 atoms, 15 bands): from 4 s (32 irreducible k-points) to 4 s (186 irreducible k-points) on 4 vCPUs (AMD EPYC), summing to 12 s.", "Together these used 3.5 vCPU-hours."]}}